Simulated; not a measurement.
{"material": "amorphous Ta₀.₆Ti₀.₄O₂.₃ on monolayer MoTe₂", "family": "amorphous insulators on monolayer channels", "design": {"channel": "MoTe2", "host": "Ta", "guest": "Ti", "share": 0.4, "nitrogen": 0}, "what": "one cell of amorphous Ta₀.₆Ti₀.₄O₂.₃", "formula": "Ta18Ti12O69", "method": "Quenched from the melt with the learned potential PET-MAD, which also gave the vibrations, and relaxed with its cell in r²SCAN (our DFT code). The gap with vibrations is from one snapshot, so its difference from the gap at rest is noisy. A gap is at Γ. It passes over one filled level for every 20 anions, and up to as many empty ones that are spread over fewer than ten atoms. The optical permittivity is from r²SCAN in VASP.", "check_against_measurements": {"summary": "This method failed its check, against 20 barriers for holes by photoemission on MoS₂ and WS₂ of one or more layers. A change of insulator was 1.31 eV off (root mean square), where 0.5 was allowed and predicting no change gives 1.28. The values were 1.0 eV off, and the worst, one each of TiO₂ and ZnO, 2.5 eV. Three changes of channel on silica were 0.95 eV off, against 0.57. Six conduction edges by internal photoemission were from 0.4 eV too low to 1.4 eV too high. These figures are from before hydrogen was tethered to the anions in the melt. The channel's gap, which the barrier for electrons subtracts, is unchecked, as are the density, the permittivity and the bonds.", "properties": {}}, "caveats": ["By our own rule, a cell is partly crystallised if its cations' strongest Bragg peak is over half a perfect crystal's. Glassy ones have 0.15 to 0.4 of it, and some lie between.", "The hybrid's gaps of these glasses can miss those of real films by about 2 eV either way. Silica's is 9.9 eV against a measured 8.9 (Afanas'ev and Stesmans, 2000)."], "quench_ps": 13.8, "partly_crystallised": false, "density_g_cm3": 5.855, "optical_permittivity_zz": 4.376, "gap_ev": {"r2scan": 3.715, "hse06": 4.892, "dielectric_dependent_pbe0": 5.451, "dielectric_dependent_pbe0_with_vibrations": 5.053}, "cations": {"Ta": {"anions_around": 5.667, "median_bond_angstrom": 1.961}, "Ti": {"anions_around": 5.333, "median_bond_angstrom": 1.895}}, "largest_force_left_ev_angstrom": 0.042, "structure_from_learned_potential": {"lattice_angstrom": [[11.221, 0.0, 0.0], [0.0, 11.221, 0.0], [0.0, 0.0, 11.221]], "sites_fractional": [["O", 0.8822, 0.8917, 0.5647], ["O", 0.4824, 0.0067, 0.7785], ["O", 0.0981, 0.3114, 0.2208], ["Ta", 0.8581, 0.7382, 0.4518], ["Ta", 0.941, 0.0158, 0.4295], ["O", 0.636, 0.3551, 0.0132], ["Ti", 0.4544, 0.5895, 0.2185], ["Ta", 0.7224, 0.8382, 0.6787], ["O", 0.1037, 0.8064, 0.7489], ["O", 0.8303, 0.6615, 0.6247], ["Ti", 0.1975, 0.6778, 0.8204], ["O", 0.2144, 0.3715, 0.7697], ["O", 0.7909, 0.6472, 0.3342], ["Ta", 0.0851, 0.749, 0.1144], ["O", 0.8322, 0.1266, 0.4785], ["O", 0.6909, 0.9143, 0.1239], ["O", 0.2007, 0.8573, 0.1615], ["O", 0.3937, 0.2187, 0.8608], ["O", 0.7532, 0.4118, 0.6726], ["O", 0.4705, 0.9221, 0.2438], ["Ta", 0.1431, 0.4676, 0.6399], ["Ti", 0.154, 0.6352, 0.3819], ["O", 0.4221, 0.8765, 0.4856], ["O", 0.6909, 0.006, 0.6995], ["O", 0.2215, 0.1072, 0.1524], ["O", 0.0433, 0.5346, 0.7858], ["O", 0.3234, 0.5736, 0.3335], ["O", 0.2393, 0.5385, 0.9226], ["Ta", 0.3065, 0.1746, 0.0034], ["O", 0.8923, 0.0357, 0.0152], ["Ti", 0.1738, 0.1935, 0.287], ["O", 0.3465, 0.7187, 0.8592], ["Ta", 0.9156, 0.1744, 0.9071], ["O", 0.842, 0.0719, 0.2636], ["Ta", 0.4094, 0.5817, 0.9509], ["Ti", 0.9655, 0.382, 0.1489], ["Ti", 0.6345, 0.3659, 0.5658], ["O", 0.2716, 0.9318, 0.6515], ["O", 0.6902, 0.3154, 0.2608], ["Ta", 0.3476, 0.4225, 0.4235], ["O", 0.5589, 0.2575, 0.7106], ["O", 0.4734, 0.4107, 0.3075], ["Ti", 0.562, 0.0156, 0.1058], ["Ti", 0.114, 0.4151, 0.9129], ["Ta", 0.7056, 0.5031, 0.0026], ["Ti", 0.3139, 0.9674, 0.2001], ["O", 0.1938, 0.2924, 0.9938], ["O", 0.6206, 0.5244, 0.1786], ["O", 0.106, 0.7217, 0.9582], ["O", 0.5961, 0.1341, 0.2058], ["O", 0.8622, 0.8479, 0.781], ["O", 0.532, 0.7025, 0.3162], ["O", 0.1704, 0.4906, 0.4585], ["O", 0.3945, 0.6803, 0.1016], ["O", 0.9992, 0.3062, 0.8474], ["O", 0.3305, 0.174, 0.6491], ["Ti", 0.2511, 0.92, 0.4876], ["Ta", 0.3262, 0.0484, 0.7534], ["O", 0.2203, 0.6116, 0.6641], ["O", 0.2792, 0.3722, 0.581], ["Ti", 0.5372, 0.3438, 0.1565], ["O", 0.0417, 0.4762, 0.0417], ["O", 0.8278, 0.5023, 0.1224], ["O", 0.6374, 0.0017, 0.3888], ["O", 0.899, 0.869, 0.3451], ["O", 0.81, 0.5236, 0.8712], ["O", 0.6314, 0.2337, 0.4757], ["O", 0.0082, 0.6698, 0.4597], ["O", 0.0542, 0.1131, 0.359], ["O", 0.2104, 0.782, 0.423], ["O", 0.6162, 0.7598, 0.7577], ["O", 0.5824, 0.6054, 0.9542], ["O", 0.0974, 0.6278, 0.2303], ["O", 0.4349, 0.4622, 0.8168], ["O", 0.9784, 0.4425, 0.5978], ["O", 0.9066, 0.2635, 0.0573], ["O", 0.6049, 0.0845, 0.9617], ["Ta", 0.3892, 0.3346, 0.7181], ["Ta", 0.9965, 0.9186, 0.7051], ["O", 0.2319, 0.0568, 0.8927], ["O", 0.6812, 0.7985, 0.503], ["O", 0.4291, 0.4669, 0.0855], ["O", 0.9374, 0.8171, 0.1205], ["Ta", 0.6147, 0.1193, 0.7983], ["O", 0.397, 0.0137, 0.0589], ["Ta", 0.5485, 0.8521, 0.3902], ["Ta", 0.7542, 0.4778, 0.2956], ["O", 0.2893, 0.2806, 0.3666], ["Ta", 0.8732, 0.5202, 0.7095], ["O", 0.9044, 0.4117, 0.3074], ["O", 0.4744, 0.4151, 0.562], ["O", 0.7715, 0.1915, 0.8325], ["O", 0.995, 0.0603, 0.7931], ["Ta", 0.7029, 0.1505, 0.3473], ["O", 0.6895, 0.4664, 0.4517], ["O", 0.076, 0.9754, 0.5427], ["O", 0.2723, 0.0184, 0.3564], ["Ti", 0.8445, 0.9546, 0.1414], ["O", 0.421, 0.2447, 0.1096]]}, "structure_after_r2scan": {"lattice_angstrom": [[11.534, -0.003, -0.357], [-0.003, 10.969, 0.246], [-0.357, 0.246, 11.08]], "sites_fractional": [["O", 0.9052, 0.8833, 0.5798], ["O", 0.4614, 0.0223, 0.739], ["O", 0.0804, 0.2801, 0.2193], ["Ta", 0.8805, 0.7298, 0.4704], ["Ta", 0.9439, 0.0247, 0.4527], ["O", 0.6275, 0.3583, 0.0134], ["Ti", 0.4557, 0.5777, 0.2231], ["Ta", 0.7406, 0.8117, 0.6858], ["O", 0.1171, 0.8465, 0.7634], ["O", 0.8473, 0.6511, 0.6372], ["Ti", 0.1833, 0.692, 0.818], ["O", 0.2028, 0.3774, 0.7565], ["O", 0.8053, 0.6418, 0.3489], ["Ta", 0.0836, 0.7533, 0.1095], ["O", 0.8353, 0.1442, 0.4757], ["O", 0.695, 0.9009, 0.1445], ["O", 0.2141, 0.8449, 0.1491], ["O", 0.3804, 0.2241, 0.8493], ["O", 0.7602, 0.3899, 0.6695], ["O", 0.4806, 0.9064, 0.2369], ["Ta", 0.1422, 0.487, 0.6342], ["Ti", 0.1588, 0.6272, 0.3772], ["O", 0.456, 0.8527, 0.494], ["O", 0.6842, 0.9819, 0.6925], ["O", 0.226, 0.0984, 0.1441], ["O", 0.0523, 0.5502, 0.7863], ["O", 0.3206, 0.5686, 0.3322], ["O", 0.2403, 0.5415, 0.9285], ["Ta", 0.2993, 0.1699, 0.9907], ["O", 0.8577, 0.0543, 0.0296], ["Ti", 0.1751, 0.1685, 0.2866], ["O", 0.3347, 0.7325, 0.859], ["Ta", 0.8947, 0.1901, 0.916], ["O", 0.845, 0.0828, 0.2713], ["Ta", 0.4076, 0.5966, 0.9508], ["Ti", 0.9612, 0.3853, 0.1556], ["Ti", 0.6367, 0.3458, 0.561], ["O", 0.2556, 0.9634, 0.6063], ["O", 0.6844, 0.3119, 0.262], ["Ta", 0.3433, 0.4133, 0.4237], ["O", 0.5558, 0.2561, 0.7164], ["O", 0.4613, 0.4018, 0.3043], ["Ti", 0.5657, 0.0001, 0.1042], ["Ti", 0.1164, 0.4284, 0.9127], ["Ta", 0.6979, 0.5099, 0.0007], ["Ti", 0.3263, 0.9564, 0.1863], ["O", 0.1756, 0.279, 0.9773], ["O", 0.6181, 0.5203, 0.1819], ["O", 0.0871, 0.7177, 0.9537], ["O", 0.598, 0.132, 0.1859], ["O", 0.8675, 0.8518, 0.8015], ["O", 0.5438, 0.6834, 0.3237], ["O", 0.1622, 0.4721, 0.4488], ["O", 0.3983, 0.6836, 0.1042], ["O", 0.9579, 0.3428, 0.8381], ["O", 0.3121, 0.2158, 0.6271], ["Ti", 0.3024, 0.9009, 0.4704], ["Ta", 0.3094, 0.0736, 0.7231], ["O", 0.1999, 0.6459, 0.661], ["O", 0.3114, 0.4602, 0.5944], ["Ti", 0.5343, 0.3383, 0.1516], ["O", 0.043, 0.4709, 0.0431], ["O", 0.8215, 0.5162, 0.1246], ["O", 0.647, 0.9922, 0.3786], ["O", 0.8998, 0.8739, 0.363], ["O", 0.7934, 0.5234, 0.87], ["O", 0.6287, 0.2103, 0.4785], ["O", 0.0277, 0.6637, 0.4678], ["O", 0.0762, 0.0687, 0.369], ["O", 0.2218, 0.7773, 0.4109], ["O", 0.6342, 0.7314, 0.756], ["O", 0.5754, 0.6198, 0.9588], ["O", 0.0883, 0.6232, 0.2275], ["O", 0.4339, 0.4745, 0.821], ["O", 0.9826, 0.4386, 0.6025], ["O", 0.8833, 0.2844, 0.0585], ["O", 0.6008, 0.0449, 0.9436], ["Ta", 0.4003, 0.3505, 0.7155], ["Ta", 0.9916, 0.9453, 0.7373], ["O", 0.2336, 0.0551, 0.8684], ["O", 0.701, 0.7885, 0.505], ["O", 0.4294, 0.4687, 0.0845], ["O", 0.9536, 0.8425, 0.1282], ["Ta", 0.6114, 0.0956, 0.784], ["O", 0.399, 0.0119, 0.0494], ["Ta", 0.5712, 0.8352, 0.3892], ["Ta", 0.7557, 0.4817, 0.298], ["O", 0.275, 0.269, 0.3754], ["Ta", 0.8831, 0.4823, 0.7275], ["O", 0.8997, 0.4034, 0.31], ["O", 0.48, 0.3888, 0.548], ["O", 0.759, 0.1833, 0.8248], ["O", 0.9923, 0.0762, 0.8452], ["Ta", 0.7064, 0.1494, 0.3446], ["O", 0.6858, 0.4547, 0.4474], ["O", 0.0297, 0.0557, 0.6042], ["O", 0.3039, 0.0117, 0.3445], ["Ti", 0.8416, 0.9589, 0.1598], ["O", 0.4134, 0.2455, 0.0944]]}, "run_times": ["r²SCAN and HSE06 on the channel in our DFT code, 2 runs (3 to 12 atoms): 17 to 235 s each on 16 vCPUs (AMD EPYC, Intel Xeon).", "melt, quench and vibrations of the glass with PET-MAD, 6 runs (99 atoms): 1,526 to 2,087 s each on 4 vCPUs (AMD EPYC).", "r²SCAN relaxation of the glass in our DFT code, 6 runs (99 atoms): 142 to 1,364 s each on 16 vCPUs (AMD EPYC, Intel Xeon).", "levels of the glass in our DFT code, once with HSE06 and twice with dielectric-dependent PBE0, 6 runs (99 atoms): 264 to 452 s each on 16 vCPUs (AMD EPYC, Intel Xeon).", "melt and quench of the film with PET-MAD, 16 runs (144 atoms): 1,067 to 2,737 s each on 4 vCPUs (AMD EPYC, Intel Xeon).", "relaxation of the sheet on the film with PET-MAD and D3, 16 runs (180 atoms): 475 to 878 s each on 4 vCPUs (AMD EPYC).", "r²SCAN+rVV10 relaxation of the stack in our DFT code, 16 runs (180 atoms): 129 to 225 s each on 16 vCPUs (AMD EPYC, Intel Xeon)."]}